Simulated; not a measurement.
{"formula": "NiVO3", "space_group": "P-1", "property": "altermagnetism and spin splitting", "method": {"name": "r²SCAN+U (U = 2.4 eV on Ni and 1 eV on V)", "program": "dft", "known_error": "Its classing of a given order agreed with a second analysis for all 137 antiferromagnets in our tests, so it is as sure as the calculated order and structure."}, "notes": ["In the calculated order, spins are opposed in all of the Ni–V pairs at 2.80 Å and in all of the V–V pairs at 2.83 Å. The real crystal's pattern can be another.", "The remaining notes are on the crystal's structure and ground state.", "In our tests on oxides, the gap in r²SCAN with a U missed measured ones by 0.5 eV on average, and was about as often too wide as too narrow.", "r²SCAN+U can choose the wrong magnetic order, or give one to a crystal that really has none."], "structure": {"cell": {"a": 4.896, "b": 4.982, "c": 5.366, "alpha": 62.64, "beta": 64.54, "gamma": 61.33}, "sites": [["Ni", "2i", 0.1519, 0.148, 0.0522], ["V", "2i", 0.3571, 0.3385, 0.4433], ["O", "2i", 0.0723, 0.4438, 0.2618], ["O", "2i", 0.265, 0.9367, 0.7364], ["O", "2i", 0.4596, 0.7284, 0.2599]], "relaxed_in": "r²SCAN+U (U = 2.4 eV on Ni and 1 eV on V)", "starting_structure": "a calculated one from the Materials Project"}, "values": {"is_altermagnet": false, "largest_spin_moment_within_a_sphere_μB": 1.65}, "ground_state": {"method": "r²SCAN+U", "program": "dft", "energy_above_hull_meV_per_atom": 12, "magnetic_order": "antiferromagnetic"}, "notes_on_the_results": {"notes": ["It isn't an altermagnet, since a translation takes one spin's atoms to the other's, which makes the two spins' bands the same at every k-point. None of the orders that were searched is one.", "The remaining notes are on the crystal's structure and ground state.", "The crystal's relaxation began in space group P1 with 10 atoms in the primitive cell, and ended within 0.03 Å of the higher symmetry of space group P-1."]}}